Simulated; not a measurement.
{"material": "amorphous Si₀.₇Mg₀.₃O₁.₀₃N₀.₄₄ on monolayer MoS₂", "family": "amorphous insulators on monolayer channels", "design": {"channel": "MoS2", "host": "Si", "guest": "Mg", "share": 0.3, "nitrogen": 0.3}, "what": "one cell of amorphous Si₀.₇Mg₀.₃O₁.₀₃N₀.₄₄", "formula": "Mg15N22O52Si35", "method": "Quenched from the melt with the learned potential PET-MAD, which also gave the vibrations, and relaxed with its cell in r²SCAN (our DFT code). The gap with vibrations is from one snapshot, so its difference from the gap at rest is noisy. A gap is at Γ. It passes over one filled level for every 20 anions, and up to as many empty ones that are spread over fewer than ten atoms. The optical permittivity is from r²SCAN in VASP.", "check_against_measurements": {"summary": "This method failed its check, against 20 barriers for holes by photoemission on MoS₂ and WS₂ of one or more layers. A change of insulator was 1.31 eV off (root mean square), where 0.5 was allowed and predicting no change gives 1.28. The values were 1.0 eV off, and the worst, one each of TiO₂ and ZnO, 2.5 eV. Three changes of channel on silica were 0.95 eV off, against 0.57. Six conduction edges by internal photoemission were from 0.4 eV too low to 1.4 eV too high. These figures are from before hydrogen was tethered to the anions in the melt. The channel's gap, which the barrier for electrons subtracts, is unchecked, as are the density, the permittivity and the bonds.", "properties": {}}, "caveats": ["By our own rule, a cell is partly crystallised if its cations' strongest Bragg peak is over half a perfect crystal's. Glassy ones have 0.15 to 0.4 of it, and some lie between.", "The hybrid's gaps of these glasses can miss those of real films by about 2 eV either way. Silica's is 9.9 eV against a measured 8.9 (Afanas'ev and Stesmans, 2000)."], "quench_ps": 13.8, "partly_crystallised": false, "density_g_cm3": 2.656, "optical_permittivity_zz": 2.817, "gap_ev": {"r2scan": 3.731, "hse06": 4.675, "dielectric_dependent_pbe0": 6.364, "dielectric_dependent_pbe0_with_vibrations": 6.275}, "cations": {"Mg": {"anions_around": 4.533, "median_bond_angstrom": 2.074}, "Si": {"anions_around": 4.0, "median_bond_angstrom": 1.667}}, "largest_force_left_ev_angstrom": 0.04, "structure_from_learned_potential": {"lattice_angstrom": [[11.607, 0.0, 0.0], [0.0, 11.607, 0.0], [0.0, 0.0, 11.607]], "sites_fractional": [["Si", 0.5659, 0.8696, 0.1501], ["O", 0.3722, 0.868, 0.6722], ["N", 0.7145, 0.78, 0.839], ["O", 0.4994, 0.6902, 0.4377], ["N", 0.99, 0.43, 0.2502], ["O", 0.4208, 0.5964, 0.2316], ["O", 0.1671, 0.2381, 0.7011], ["Si", 0.8933, 0.3335, 0.3054], ["N", 0.6293, 0.388, 0.8742], ["O", 0.94, 0.9402, 0.5042], ["O", 0.0099, 0.3798, 0.644], ["N", 0.5632, 0.8066, 0.0229], ["N", 0.4338, 0.2738, 0.7786], ["N", 0.5209, 0.9503, 0.833], ["Si", 0.2016, 0.7561, 0.9869], ["O", 0.8435, 0.2727, 0.8435], ["Si", 0.5309, 0.2127, 0.6793], ["Si", 0.3461, 0.7763, 0.7807], ["Si", 0.9723, 0.1234, 0.1413], ["Si", 0.2652, 0.3375, 0.4659], ["O", 0.8861, 0.2015, 0.2295], ["Si", 0.2653, 0.5529, 0.8405], ["Si", 0.4073, 0.0416, 0.2453], ["Mg", 0.0247, 0.5475, 0.8547], ["Si", 0.4715, 0.3879, 0.875], ["Si", 0.9077, 0.3043, 0.9614], ["Si", 0.849, 0.7486, 0.9095], ["O", 0.2616, 0.6417, 0.5027], ["N", 0.9555, 0.807, 0.8279], ["Mg", 0.2262, 0.1938, 0.2234], ["Mg", 0.4566, 0.6479, 0.9964], ["Si", 0.1804, 0.7245, 0.4123], ["O", 0.6751, 0.5745, 0.5379], ["O", 0.0655, 0.6454, 0.412], ["Si", 0.6313, 0.005, 0.3485], ["Si", 0.3353, 0.5275, 0.5406], ["Mg", 0.338, 0.8869, 0.3948], ["N", 0.1884, 0.3211, 0.3494], ["O", 0.8792, 0.6108, 0.9269], ["O", 0.1637, 0.6295, 0.9245], ["Si", 0.9654, 0.7344, 0.7033], ["N", 0.6201, 0.2319, 0.0719], ["Mg", 0.9006, 0.5134, 0.0643], ["N", 0.7317, 0.9405, 0.4259], ["Si", 0.8039, 0.9926, 0.5424], ["O", 0.3771, 0.4273, 0.4473], ["Mg", 0.075, 0.5532, 0.5524], ["N", 0.2198, 0.4328, 0.5787], ["O", 0.5673, 0.771, 0.2484], ["N", 0.8718, 0.314, 0.4461], ["Si", 0.4756, 0.2107, 0.0683], ["Si", 0.3484, 0.1801, 0.8612], ["O", 0.553, 0.2685, 0.5542], ["Mg", 0.1057, 0.9069, 0.7886], ["Mg", 0.9399, 0.5953, 0.3103], ["N", 0.3075, 0.7091, 0.0713], ["O", 0.8059, 0.1237, 0.5698], ["O", 0.7558, 0.9282, 0.6591], ["O", 0.4955, 0.0782, 0.6311], ["Si", 0.8045, 0.6283, 0.5234], ["O", 0.9736, 0.2, 0.0223], ["O", 0.0895, 0.0914, 0.2037], ["Si", 0.557, 0.6463, 0.5589], ["Si", 0.1449, 0.3739, 0.6921], ["O", 0.2772, 0.0169, 0.2882], ["O", 0.0902, 0.8278, 0.0478], ["O", 0.8052, 0.3651, 0.0371], ["O", 0.4402, 0.9432, 0.1456], ["Si", 0.139, 0.4095, 0.2409], ["Mg", 0.8635, 0.8465, 0.3668], ["O", 0.6003, 0.756, 0.6349], ["O", 0.1985, 0.5389, 0.2192], ["O", 0.6298, 0.4741, 0.0978], ["O", 0.425, 0.1154, 0.9647], ["O", 0.1727, 0.3314, 0.1299], ["Si", 0.7251, 0.7978, 0.692], ["O", 0.2828, 0.6569, 0.7423], ["O", 0.6226, 0.5539, 0.3089], ["Mg", 0.474, 0.1533, 0.4578], ["O", 0.7555, 0.3723, 0.262], ["Si", 0.525, 0.6521, 0.305], ["N", 0.2592, 0.754, 0.2953], ["O", 0.9223, 0.0012, 0.0932], ["Si", 0.4419, 0.9823, 0.7212], ["O", 0.4707, 0.7339, 0.8378], ["O", 0.6533, 0.2024, 0.7435], ["O", 0.0266, 0.6098, 0.7014], ["Si", 0.2246, 0.1306, 0.6386], ["N", 0.4814, 0.9986, 0.3689], ["Si", 0.2902, 0.6483, 0.2019], ["O", 0.7779, 0.3709, 0.6578], ["N", 0.1373, 0.0209, 0.6325], ["Mg", 0.708, 0.2026, 0.2137], ["N", 0.4093, 0.1754, 0.1924], ["O", 0.0644, 0.8139, 0.6406], ["Si", 0.6619, 0.3598, 0.0182], ["O", 0.8151, 0.5797, 0.1889], ["O", 0.8284, 0.6873, 0.4014], ["N", 0.1737, 0.4436, 0.8129], ["O", 0.6512, 0.9701, 0.207], ["N", 0.1604, 0.8679, 0.4446], ["O", 0.9979, 0.41, 0.9575], ["O", 0.8971, 0.5213, 0.5277], ["O", 0.2986, 0.2008, 0.5278], ["Si", 0.7066, 0.4988, 0.215], ["Mg", 0.1614, 0.3432, 0.9673], ["N", 0.258, 0.8474, 0.8803], ["Si", 0.8898, 0.3837, 0.5688], ["Mg", 0.1365, 0.9246, 0.2711], ["O", 0.8557, 0.7994, 0.0418], ["Mg", 0.4031, 0.9401, 0.9771], ["O", 0.6448, 0.1491, 0.3588], ["N", 0.3973, 0.5124, 0.8863], ["Si", 0.9613, 0.8657, 0.1029], ["O", 0.3248, 0.0789, 0.7514], ["O", 0.4526, 0.5662, 0.6098], ["Si", 0.7262, 0.3148, 0.7788], ["Si", 0.0764, 0.9212, 0.5483], ["Mg", 0.7174, 0.2351, 0.493], ["O", 0.4324, 0.3286, 0.0007], ["N", 0.8339, 0.716, 0.6362], ["Si", 0.58, 0.8256, 0.8815], ["O", 0.2284, 0.2059, 0.915], ["O", 0.9776, 0.8414, 0.2398]]}, "structure_after_r2scan": {"lattice_angstrom": [[11.368, 0.038, -0.009], [0.038, 11.555, 0.058], [-0.009, 0.058, 11.84]], "sites_fractional": [["Si", 0.5688, 0.8702, 0.151], ["O", 0.3738, 0.8698, 0.6781], ["N", 0.7157, 0.7774, 0.8368], ["O", 0.4991, 0.6907, 0.4373], ["N", 0.9875, 0.4308, 0.248], ["O", 0.4184, 0.5975, 0.2366], ["O", 0.1698, 0.2376, 0.7019], ["Si", 0.891, 0.3345, 0.3053], ["N", 0.631, 0.3891, 0.8743], ["O", 0.9396, 0.9379, 0.507], ["O", 0.0091, 0.3752, 0.6437], ["N", 0.5668, 0.8093, 0.0252], ["N", 0.4344, 0.2738, 0.7785], ["N", 0.5229, 0.9519, 0.837], ["Si", 0.1998, 0.7552, 0.9859], ["O", 0.8502, 0.2783, 0.8446], ["Si", 0.5334, 0.2129, 0.6803], ["Si", 0.347, 0.7782, 0.7848], ["Si", 0.9673, 0.1219, 0.1431], ["Si", 0.2627, 0.3359, 0.4652], ["O", 0.8836, 0.2013, 0.2314], ["Si", 0.2658, 0.5548, 0.8373], ["Si", 0.4076, 0.043, 0.2442], ["Mg", 0.0239, 0.5443, 0.8533], ["Si", 0.4718, 0.3882, 0.8729], ["Si", 0.9123, 0.3058, 0.963], ["Si", 0.8507, 0.7468, 0.908], ["O", 0.2622, 0.641, 0.4995], ["N", 0.9582, 0.803, 0.8254], ["Mg", 0.2244, 0.1923, 0.2258], ["Mg", 0.4594, 0.6453, 0.9983], ["Si", 0.18, 0.7259, 0.4103], ["O", 0.6753, 0.5728, 0.5368], ["O", 0.0629, 0.6475, 0.4116], ["Si", 0.6324, 0.006, 0.3477], ["Si", 0.3356, 0.5245, 0.5363], ["Mg", 0.339, 0.8888, 0.3928], ["N", 0.1859, 0.32, 0.3499], ["O", 0.8815, 0.6088, 0.9297], ["O", 0.1643, 0.6287, 0.9225], ["Si", 0.9678, 0.7324, 0.7028], ["N", 0.6202, 0.2341, 0.0692], ["Mg", 0.9081, 0.5131, 0.0682], ["N", 0.7306, 0.94, 0.4276], ["Si", 0.8015, 0.9912, 0.5429], ["O", 0.3774, 0.4248, 0.4449], ["Mg", 0.0772, 0.5574, 0.5522], ["N", 0.22, 0.4312, 0.5773], ["O", 0.5687, 0.7713, 0.2488], ["N", 0.8697, 0.318, 0.4445], ["Si", 0.4737, 0.2101, 0.0644], ["Si", 0.347, 0.1807, 0.8609], ["O", 0.5534, 0.2669, 0.5559], ["Mg", 0.1061, 0.9069, 0.7858], ["Mg", 0.9387, 0.5992, 0.3074], ["N", 0.3066, 0.7078, 0.0717], ["O", 0.8043, 0.1231, 0.5683], ["O", 0.7501, 0.9277, 0.6576], ["O", 0.4977, 0.0773, 0.6346], ["Si", 0.8056, 0.6292, 0.5231], ["O", 0.9701, 0.1967, 0.0253], ["O", 0.0876, 0.0879, 0.2023], ["Si", 0.5557, 0.6456, 0.5578], ["Si", 0.1457, 0.3738, 0.6916], ["O", 0.2755, 0.0189, 0.2879], ["O", 0.0872, 0.8265, 0.0479], ["O", 0.8078, 0.3685, 0.036], ["O", 0.4398, 0.9431, 0.1471], ["Si", 0.1389, 0.4098, 0.2411], ["Mg", 0.8651, 0.8467, 0.369], ["O", 0.5966, 0.7532, 0.6353], ["O", 0.1939, 0.5419, 0.2192], ["O", 0.6263, 0.4767, 0.095], ["O", 0.4241, 0.1142, 0.9639], ["O", 0.1758, 0.3322, 0.1328], ["Si", 0.7231, 0.796, 0.6919], ["O", 0.2839, 0.6605, 0.7424], ["O", 0.623, 0.553, 0.3079], ["Mg", 0.4741, 0.1488, 0.4636], ["O", 0.7522, 0.3729, 0.2584], ["Si", 0.5246, 0.6532, 0.3068], ["N", 0.2553, 0.7575, 0.2926], ["O", 0.9138, 0.9998, 0.0992], ["Si", 0.4439, 0.9833, 0.7262], ["O", 0.4722, 0.735, 0.8442], ["O", 0.6575, 0.2032, 0.7453], ["O", 0.028, 0.6061, 0.7015], ["Si", 0.2253, 0.13, 0.6397], ["N", 0.4811, 0.9997, 0.3671], ["Si", 0.2874, 0.6511, 0.2016], ["O", 0.7779, 0.3723, 0.6584], ["N", 0.1379, 0.0196, 0.6328], ["Mg", 0.702, 0.2052, 0.2135], ["N", 0.4084, 0.1753, 0.187], ["O", 0.0691, 0.8106, 0.64], ["Si", 0.6627, 0.3624, 0.0165], ["O", 0.8139, 0.5827, 0.185], ["O", 0.826, 0.6876, 0.4019], ["N", 0.1766, 0.4435, 0.8092], ["O", 0.6535, 0.9715, 0.2092], ["N", 0.1615, 0.8688, 0.4451], ["O", 0.0065, 0.4093, 0.9622], ["O", 0.9003, 0.5219, 0.5287], ["O", 0.2979, 0.1992, 0.5283], ["Si", 0.7043, 0.5006, 0.2108], ["Mg", 0.1758, 0.3491, 0.9717], ["N", 0.257, 0.8477, 0.882], ["Si", 0.8892, 0.3836, 0.5676], ["Mg", 0.1355, 0.9224, 0.2701], ["O", 0.8528, 0.7999, 0.0367], ["Mg", 0.403, 0.9386, 0.9799], ["O", 0.6446, 0.1506, 0.3583], ["N", 0.3991, 0.5143, 0.8861], ["Si", 0.9566, 0.8639, 0.1034], ["O", 0.3248, 0.0794, 0.7536], ["O", 0.452, 0.5625, 0.6075], ["Si", 0.7296, 0.317, 0.7795], ["Si", 0.0785, 0.9195, 0.5495], ["Mg", 0.7167, 0.2354, 0.4895], ["O", 0.4263, 0.3269, 0.9946], ["N", 0.8343, 0.7157, 0.6347], ["Si", 0.5829, 0.8267, 0.8855], ["O", 0.2237, 0.2054, 0.9132], ["O", 0.9739, 0.8354, 0.2377]]}, "run_times": ["r²SCAN and HSE06 on the channel in our DFT code, 2 runs (3 to 12 atoms): 8 to 30 s each on 16 vCPUs (AMD EPYC, Intel Xeon).", "melt, quench and vibrations of the glass with PET-MAD, 6 runs (124 atoms): 2,067 to 3,829 s each on 4 vCPUs (AMD EPYC).", "r²SCAN relaxation of the glass in our DFT code, 6 runs (124 atoms): 126 to 551 s each on 16 vCPUs (AMD EPYC, Intel Xeon).", "levels of the glass in our DFT code, once with HSE06 and twice with dielectric-dependent PBE0, 6 runs (124 atoms): 183 to 362 s each on 16 vCPUs (AMD EPYC, Intel Xeon).", "melt and quench of the film with PET-MAD, 16 runs (150 atoms): 918 to 3,457 s each on 4 vCPUs (AMD EPYC, Intel Xeon).", "relaxation of the sheet on the film with PET-MAD and D3, 16 runs (186 atoms): 494 to 1,458 s each on 4 vCPUs (AMD EPYC).", "r²SCAN+rVV10 relaxation of the stack in our DFT code, 16 runs (186 atoms): 57 to 361 s each on 16 vCPUs (AMD EPYC, Intel Xeon)."]}